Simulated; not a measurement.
{"property": "formation energy and charge levels of a defect in a 2D semiconductor or insulator", "host": "monolayer WTe₂ (2H)", "formula": "WTe2", "defect": "C on a site of Te", "symbol": "C_Te", "series": ["Atoms on a site of Te, in monolayer WTe₂, with what is put in changing", "Monolayers with C on the site of an anion, with the host changing"], "method": "Plane-wave PAW DFT in our DFT code, on a free-standing monolayer that repeats only in its plane, with no symmetry and no vibrations. r²SCAN+rVV10 made 66 rough relaxations in a cell of 36 sites at one k-point, from different sites, remade bonds, random moves and net spins, and from the lowest neutral shapes among 120 relaxations in the learned potential PET-MAD and in another. r²SCAN+rVV10 relaxed the lowest few at each charge in the main cell of 108 sites at Γ, and HSE06, which has no dispersion here, relaxed the lowest few of those, and each charge's shape at the next. r²SCAN+rVV10 also tried HSE06's lowest. rev-vdW-DF2 relaxed only r²SCAN+rVV10's lowest, or failing that HSE06's. Each of these three functionals has its own lattice, which is held. Forces were brought under 0.025 eV/Å. The charges from −2 to +2 were tried. The screened hybrid is a single point on HSE06's structure. It is r²SCAN with a share of exact exchange that follows the sheet's calculated screening, from 5% at short range to 100% at long range. Spin–orbit coupling is only in the values that name it, which are single points with any moment along the normal. Each listed charge's lowest state in the main cell was tested by our DFT code's search for lower electronic states. A charged cell is corrected to a lone defect by our own form of the dielectric-slab correction (after Komsa and others, Phys. Rev. X 4, 031044), with r²SCAN+rVV10's static polarisabilities and the far atoms' potentials.", "lab_check_and_known_error": "This kind missed its lab check for levels, sites and ionisation energies, and passed it for the type of doping. The levels were measured by tunnelling in Mo and W dichalcogenides on substrates, while these sheets are free, and are themselves uncertain by 0.1 to 0.35 eV. With spin–orbit shifts added, HSE06's one-electron levels missed 21 measured depths by 0.30 eV on average (14% of the gap, against a mark of 10%), mostly by being shallower, and ordered 87% of clearly different pairs rightly. Its charge transition levels missed 12 by 0.29 eV (15%), the screened hybrid's by 0.27 (14%), and both ordered only 55% rightly. HSE06 had the measured type of doping in 24 of 26 cases, and the site, shape or spin in 10 of 14, some of them measured on thicker crystals, and two hosts' ionisation energies missed by 3% on average. Before doubtful measurements were set aside those were 25 of 29, 10 of 15 and, for three hosts, 6%. No formation energy was checked against a measurement. In r²SCAN+rVV10, and mostly in Mo and W dichalcogenides, a cell about twice as large moved formation energies and levels by 0.02 eV on average (under 1% of the mean energy or gap), though a shallow carrier's can move by 0.2. In that functional VASP repeated 49 formation energies to 0.02 eV on average (0.7% of their mean size), and 99 levels to under 0.01 eV (0.3% of the gap). In 59 cases from across this kind, a search with three times the starts found an HSE06 state that was over 0.1 eV lower (4% of a typical gap) at 10 of 195 charges, by up to 0.85 eV, though at none in a Mo or W dichalcogenide.", "definitions": "A defect counts as named while its guests stay near their sites and no other atom leaves its own by most of a bond. Other defects of the same atoms, such as swaps, weren't searched in full. Charge transition levels are thermodynamic, between the lowest shapes and spins found at each charge, and include the weakly screened energy of charging a sheet in vacuum. Of the band gaps, only the screened hybrid's and G₀W₀'s have that energy too, so a level just beyond another method's edge (a negative depth) can be inside a free sheet's gap. The screened hybrid's depths can be a few tenths of an eV too large, as its gap is mostly wider than G₀W₀'s and lacks spin–orbit coupling. A substrate or a dielectric would narrow the gap, and make donors and acceptors shallower. A carrier spreads over the cell if its mean weight on the outer half of the atoms is over 60% of that on all. A charge that is only such a carrier isn't counted, and a method that doesn't hold a charge has no value for its levels. A defect that is positive at mid-gap acts as a donor, and one that is negative as an acceptor, while a neutral one may still be a deep trap. There two charges are given where a level lies within 0.1 eV, and a neutral defect's spread carrier counts as given up. The screening length is 2π times the in-plane polarisability. One-electron levels are Kohn–Sham eigenvalues above that method's valence band, aligned by the far atoms with no charge correction. They're among the ten bands on either side of the last filled one, less those that spread over the cell. Without spin or spin–orbit coupling each holds two electrons. HSE06's solid reservoirs have r²SCAN+rVV10's cells, which are scaled to its own minimum unless they hold layers, chains or molecules. In a limit that is rich in one of the host's elements, the monolayer sets the other's, and no further compound is considered. A method in which the monolayer is unstable against its elements has no such limits. Heights count from the bent sheet, and nearest atoms are in Å from the defect's middle, with z along the normal. Moments are Hirshfeld's. A small v is a vacancy.", "notes": ["This semiconducting 2H form of WTe₂ is metastable. In r²SCAN+rVV10 the 1T′ monolayer is 0.12 eV lower for each formula unit.", "At the charge +2, r²SCAN+rVV10 didn't hold a further hole at the defect.", "At the charge +1, r²SCAN+rVV10 didn't hold a further hole at the defect."], "host_values": {"lattice_constants_Å": {"HSE06": [3.52], "r²SCAN+rVV10": [3.538], "rev-vdW-DF2": [3.541]}, "bonds_in_HSE06_Å": {"W–Te": [2.71]}, "band_gap_eV": {"HSE06": 1.53, "screened hybrid": 1.9, "r²SCAN+rVV10": 1.18, "rev-vdW-DF2": 1.1, "r²SCAN+rVV10 with spin–orbit coupling": 0.86, "G₀W₀ from r²SCAN, on HSE06's structure": 1.71}, "valence_band_from_the_vacuum_eV": {"HSE06": -5.0, "screened hybrid": -5.2, "r²SCAN+rVV10": -4.88, "rev-vdW-DF2": -4.9, "r²SCAN+rVV10 with spin–orbit coupling": -4.59}, "static_screening_length_in_r²SCAN+rVV10_Å": 61.4, "carriers_trapped_by_the_perfect_sheet": {"about": "In the same cells and methods, the sheet with no defect was searched for a pair of holes or of electrons that traps itself, from joined atoms and broken bonds, and in HSE06 for a single carrier, from a few distortions. A positive depth means that they are lower trapped than in the band, and a negative one that the state is metastable. No barrier to trapping was calculated, and none of this was checked against a measurement.", "states": [{"carriers": "an electron", "structure_in_HSE06": "No bond is made or broken. The largest moment is 0.49 μB, on W.", "transition": "(0/-1)", "below_the_conduction_band_eV": {"HSE06": -0.28, "screened hybrid": -0.08}}]}, "formation_energy_eV_per_formula_unit": {"HSE06": -0.39, "r²SCAN+rVV10": 0.01, "rev-vdW-DF2": 0.06}}, "formation_energy_when_neutral_eV": {"from graphite and solid Te (P3_121)": {"HSE06": 2.4, "r²SCAN+rVV10": 2.16, "rev-vdW-DF2": 2.0}, "on the two limits": "They are lower bounds, since a guest's own compounds with the host's elements may form first, which can raise them by several eV.", "W-rich, with C from graphite": {"HSE06": 2.21}, "Te-rich, with C from graphite": {"HSE06": 2.4}}, "charge_with_the_Fermi_level_at_mid_gap": {"HSE06": "0", "screened hybrid": "0", "r²SCAN+rVV10": "0", "rev-vdW-DF2": "0"}, "charges_stable_within_the_gap": {"HSE06": [0, -1], "screened hybrid": [0, -1]}, "charge_transition_levels": [{"transition": "(0/-1)", "from_the_vacuum_eV": {"HSE06": -3.95, "screened hybrid": -3.97, "r²SCAN+rVV10": -4.0, "rev-vdW-DF2": -4.03, "r²SCAN+rVV10 with spin–orbit coupling": -3.97}, "above_the_valence_band_eV": {"HSE06": 1.04, "screened hybrid": 1.23, "r²SCAN+rVV10": 0.88, "rev-vdW-DF2": 0.87, "r²SCAN+rVV10 with spin–orbit coupling": 0.62}, "below_the_conduction_band_eV": {"HSE06": 0.48, "screened hybrid": 0.67, "r²SCAN+rVV10": 0.3, "rev-vdW-DF2": 0.23, "r²SCAN+rVV10 with spin–orbit coupling": 0.24}}, {"transition": "(-1/-2)", "from_the_vacuum_eV": {"HSE06": -3.23, "screened hybrid": -3.24, "r²SCAN+rVV10": -3.28, "rev-vdW-DF2": -3.36, "r²SCAN+rVV10 with spin–orbit coupling": -3.26}, "above_the_valence_band_eV": {"HSE06": 1.77, "screened hybrid": 1.96, "r²SCAN+rVV10": 1.6, "rev-vdW-DF2": 1.54, "r²SCAN+rVV10 with spin–orbit coupling": 1.33}, "below_the_conduction_band_eV": {"HSE06": -0.24, "screened hybrid": -0.06, "r²SCAN+rVV10": -0.42, "rev-vdW-DF2": -0.44, "r²SCAN+rVV10 with spin–orbit coupling": -0.47}, "notes_on_the_results": {"caution": ["In HSE06 and the screened hybrid the perfect sheet's own level for trapped electrons is deeper than this one or within 0.2 eV of it, so in this step the defect holds them little better, if at all."]}}], "agreement_of_the_methods": "HSE06, r²SCAN+rVV10 and rev-vdW-DF2 agree on the sign of the formation energy from the elements, and span 0.40 eV, or 17% of the largest. HSE06, screened hybrid, r²SCAN+rVV10 and rev-vdW-DF2 agree on its charge at mid-gap. From the vacuum, the 4 functionals' (0/-1) levels span 0.08 eV, or 5% of HSE06's gap. From the vacuum, the 4 functionals' (-1/-2) levels span 0.13 eV, or 9% of HSE06's gap.", "states": [{"charge": 0, "method": "HSE06", "net_spin_μB": 0, "structure": "One C lies 1.13 Å inwards from a site of Te, with 3 W at 2.03 Å.", "Bader_charges_e": ["C -1.16"], "one_electron_levels_in_the_gap_eV": {"HSE06": ["1.05: empty, 42% on W, 41% on Te, 18% on C"], "r²SCAN+rVV10 with spin–orbit coupling": ["0.48 (×2): empty"]}, "nearest_atoms": ["C 0.00 0.00 0.57", "W 0.00 -1.90 -0.15", "W 1.64 0.95 -0.15", "W -1.64 0.95 -0.15", "Te 0.00 0.00 -2.15", "Te 3.41 0.00 1.70", "Te -3.42 0.00 1.70", "Te -1.71 2.96 1.70", "Te 1.71 -2.95 1.69", "Te 1.71 2.96 1.70", "Te -1.71 -2.95 1.69", "W 3.53 -2.03 -0.07", "W -3.53 -2.03 -0.07", "W 0.00 4.08 -0.07"]}, {"charge": -1, "method": "HSE06", "net_spin_μB": 1, "structure": "One C lies 0.98 Å inwards from a site of Te, with 3 W at 2.02 Å. Of the host's atoms, these have drawn together: W–W from 3.52 to 3.16 Å (×3).", "largest_moments_μB": ["C 0.25", "W 0.10", "W 0.10", "W 0.10", "W 0.10", "W 0.10", "W 0.10"], "Bader_charges_e": ["C -1.20"], "one_electron_levels_in_the_gap_eV": {"HSE06": ["0.55: up, filled, 47% on W, 38% on Te, 15% on C", "1.15: down, empty, 46% on W, 39% on Te, 15% on C"], "r²SCAN+rVV10 with spin–orbit coupling": ["0.28: filled", "0.60: empty"]}, "charge_correction_eV": 0.67, "nearest_atoms": ["C 0.00 0.00 0.72", "W 0.00 -1.83 -0.14", "W -1.58 0.91 -0.14", "W 1.58 0.91 -0.14", "Te 0.00 0.00 -2.20", "Te -1.71 2.94 1.69", "Te 1.69 -2.96 1.69", "Te 3.41 0.01 1.69", "Te 1.71 2.94 1.69", "Te -1.69 -2.96 1.69", "Te -3.41 0.01 1.69", "W 0.00 4.08 -0.07", "W 3.53 -2.04 -0.07", "W -3.53 -2.04 -0.07"]}, {"charge": -2, "method": "HSE06", "net_spin_μB": 0, "structure": "One C lies 0.91 Å inwards from a site of Te, with 3 W at 2.00 Å. Of the host's atoms, these have drawn together: W–W from 3.52 to 3.08 Å (×3).", "Bader_charges_e": ["C -1.25"], "one_electron_levels_in_the_gap_eV": {"HSE06": ["0.74: filled, 49% on W, 38% on Te, 13% on C"], "r²SCAN+rVV10 with spin–orbit coupling": ["0.43 (×2): filled"]}, "charge_correction_eV": 2.7, "nearest_atoms": ["C 0.00 0.00 0.79", "W 0.00 -1.78 -0.13", "W -1.54 0.89 -0.14", "W 1.54 0.89 -0.14", "Te 0.00 0.00 -2.24", "Te -3.40 0.02 1.69", "Te -1.72 2.93 1.69", "Te 3.40 0.02 1.69", "Te 1.72 2.93 1.69", "Te 1.68 -2.97 1.69", "Te -1.68 -2.97 1.69", "W 0.00 4.06 -0.06", "W -3.52 -2.04 -0.06", "W 3.52 -2.04 -0.06"]}], "lowest_neutral_shapes_of_the_search": [{"method": "r²SCAN+rVV10, roughly, in the small cell", "above_the_lowest_eV": 0.0, "net_spin_μB": 0, "structure": "One C lies 1.08 Å inwards from a site of Te, with 3 W at 2.03 Å."}, {"method": "r²SCAN+rVV10, roughly, in the small cell", "above_the_lowest_eV": 2.42, "net_spin_μB": 0, "structure": "One C lies 1.50 Å inwards and 1.31 Å sideways from a site of Te, with 3 W at 1.98 (×2) and 2.47 Å and 1 Te at 2.32 Å. From it, that site's other neighbours are 1 W at 3.75 Å. Of the host's atoms, these have drawn together: W–W from 3.54 to 2.70 Å, W–W from 3.54 to 2.75 Å, W–W from 3.54 to 2.82 Å, W–W from 3.54 to 2.90 Å and W–W from 3.54 to 2.94 Å, among others."}, {"method": "r²SCAN+rVV10, roughly, in the small cell", "above_the_lowest_eV": 2.47, "net_spin_μB": 0, "structure": "One W lies 0.15 Å from the sheet's middle plane, in a hollow, with 2 W at 2.67 Å and 7 Te at 2.68 (×2), 2.72 (×2), 2.92, 2.95 and 3.05 Å. One C lies 1.17 Å inwards and 0.67 Å sideways from a site of Te, with 2 W at 1.96 Å and 1 Te at 2.23 Å. A site of W is empty, and around it Te–Te is 3.28 (×2), 3.62 (×2), 3.69 and 4.12 Å, against 3.54 and 3.60 Å in the perfect sheet. Those two sites are 2.72 Å apart."}], "run_times": ["r²SCAN+rVV10 single point in our DFT code (36 atoms): 15 s on 4 vCPUs (AMD EPYC).", "r²SCAN+rVV10 rough relaxations of the search, up to eight in turn, in our DFT code, 16 runs (36 atoms): 45 to 1,913 s each on 4 vCPUs (AMD EPYC, Intel Xeon).", "relaxations with a learned potential, and not DFT (36 atoms): 8 s on one shared H100.", "relaxations with the learned potential PET-MAD, and not DFT (36 atoms): 58 s on 16 vCPUs (Intel Xeon).", "r²SCAN+rVV10 single point in our DFT code, 5 runs (108 atoms): 45 to 253 s each on 16 vCPUs (AMD EPYC, Intel Xeon).", "r²SCAN+rVV10 relaxation in our DFT code, 7 runs (108 atoms): 77 to 548 s each on 16 vCPUs (AMD EPYC, Intel Xeon, Intel Xeon 6975P-C).", "HSE06 single point in our DFT code (108 atoms): 13 s on one H100.", "HSE06 relaxation in our DFT code, 5 runs (108 atoms): 18 to 26 s each on one H100.", "HSE06 search for a lower electronic state in our DFT code, 3 runs (108 atoms): 46 to 64 s each on one H100.", "r²SCAN+rVV10 search for a lower electronic state in our DFT code, 3 runs (108 atoms): 356 to 1,941 s each on 16 vCPUs (Intel Xeon).", "screened hybrid single point in our DFT code (108 atoms): 33 s on one H200.", "screened hybrid single point with a search for a lower electronic state in our DFT code, 3 runs (108 atoms): 51 to 136 s each on one H100.", "rev-vdW-DF2 single point in our DFT code (108 atoms): 26 s on 16 vCPUs (AMD EPYC).", "rev-vdW-DF2 relaxation with a search for a lower electronic state in our DFT code, 3 runs (108 atoms): 61 to 458 s each on 16 vCPUs (AMD EPYC, Intel Xeon).", "r²SCAN+rVV10 spin–orbit single point in our DFT code (108 atoms): 17 s on one H200.", "r²SCAN+rVV10 spin–orbit single point with a search for a lower electronic state in our DFT code, 3 runs (108 atoms): 25 to 47 s each on one H100."]}